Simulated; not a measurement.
{"formula": "Li2CaTa2O7", "space_group": "Cmcm", "property": "Seebeck coefficient against doping and temperature", "of": {"carriers": "holes"}, "method": {"name": "Boltzmann equation at a constant relaxation time, on HSE06's bands with spin–orbit coupling, as our own script fitted them to its levels and r²SCAN's", "program": "The DFT code and BoltzTraP2 26.3.1", "known_error": "In our only tests with gaps over 1 eV in r²SCAN, on three oxides and TiCoSb, whose gaps reach 2.2 eV, it fell short of all 14 measured coefficients, typically by a third. Our checks add no k-points between the lines that a note describes, so a value can occasionally be off by several times what they show, above all where many bands cross near an edge, as in a supercell."}, "notes": ["Each mass is that of one parabolic band with as many holes and the same conductivity or Seebeck coefficient.", "The values without an axis are for grains of all orientations side by side.", "While one sign of carrier conducts, the coefficient depends on how the relaxation time changes with energy, and not on its length. The second set of values has scattering in proportion to the density of states, which in doped crystals missed measurements by more, nearly always falling short, and sometimes had the wrong sign.", "Doping only moves the Fermi level in the static crystal's bands, which is crude at 10²¹ per cm³. Phonon drag and polarons are left out, and whether the crystal can be so doped or so heated isn't calculated.", "The remaining notes are on the crystal's structure and ground state.", "A real form can lie above another if it is made at high pressure or temperature. DFT can also misrank two forms, as r²SCAN puts rutile above anatase, and hcp Co above bcc.", "In a wide-gap oxide of Ti, V, Nb, Ta, Mo or W, the gap in r²SCAN is typically 0 to 15% below the measured edge of absorption, by our tests."], "caution": "Some of these results are doubtful; see the notes after them.", "structure": {"cell": {"a": 18.077, "b": 5.511, "c": 5.529}, "sites": [["Li", "8e", 0.237, 0, 0], ["Ca", "4c", 0, 0.2499, 0.25], ["Ta", "8g", 0.1127, 0.7461, 0.25], ["O", "4c", 0, 0.8312, 0.25], ["O", "8e", 0.1198, 0, 0], ["O", "8e", 0.4158, 0, 0], ["O", "8g", 0.2147, 0.6961, 0.25]], "relaxed_in": "r²SCAN", "starting_structure": "a calculated one from the Materials Project"}, "values": {"net_doping_per_cm3": [1e+18, 1e+19, 1e+20, 1e+21], "seebeck_coefficient_microvolt_per_K": {"300 K": [735, 537, 341, 165], "600 K": [836, 638, 440, 248], "900 K": [880, 682, 484, 287]}, "seebeck_coefficient_with_scattering_by_density_of_states_microvolt_per_K": {"300 K": [653, 455, 260, 86], "600 K": [774, 576, 379, 194], "900 K": [841, 642, 445, 253]}, "seebeck_coefficient_by_axis_microvolt_per_K": {"a": {"300 K": [707, 509, 314, 136], "600 K": [810, 611, 414, 223], "900 K": [869, 671, 473, 279]}, "b": {"300 K": [756, 558, 362, 183], "600 K": [855, 656, 458, 264], "900 K": [890, 692, 494, 296]}, "c": {"300 K": [739, 541, 346, 169], "600 K": [836, 638, 440, 246], "900 K": [878, 679, 481, 284]}}, "conductivity_over_relaxation_time_1e18_per_ohm_m_s": {"300 K": [0.0072, 0.071, 0.7, 5.9], "600 K": [0.0048, 0.048, 0.48, 4.5], "900 K": [0.004, 0.04, 0.4, 3.8]}, "conductivity_over_relaxation_time_by_axis_1e18_per_ohm_m_s": {"a": {"300 K": [0.0061, 0.06, 0.58, 4.5], "600 K": [0.0032, 0.032, 0.32, 2.8], "900 K": [0.0024, 0.024, 0.24, 2.3]}, "b": {"300 K": [0.0061, 0.06, 0.6, 5.5], "600 K": [0.0048, 0.048, 0.48, 4.6], "900 K": [0.0043, 0.043, 0.42, 4.2]}, "c": {"300 K": [0.0093, 0.093, 0.92, 7.9], "600 K": [0.0064, 0.064, 0.63, 6.0], "900 K": [0.0052, 0.052, 0.52, 5.1]}}, "fermi_level_below_the_valence_band_top_eV": {"300 K": [-0.16, -0.1, -0.03, 0.04], "600 K": [-0.38, -0.26, -0.14, -0.02], "900 K": [-0.63, -0.45, -0.27, -0.08]}, "conductivity_mass_in_electron_masses": {"300 K": [3.9, 3.9, 4.0, 4.7], "600 K": [5.9, 5.9, 5.9, 6.3], "900 K": [7.1, 7.1, 7.1, 7.3]}, "seebeck_mass_in_electron_masses": {"300 K": [6.5, 6.5, 6.6, 7.0], "600 K": [7.1, 7.1, 7.1, 7.2], "900 K": [6.7, 6.7, 6.7, 6.6]}, "highest_power_factor_over_relaxation_time_1e10_W_per_m_K2_s": {"300 K": 16, "600 K": 27, "900 K": 32}, "doping_at_that_power_factor_per_cm3": {"300 K": 1e+21, "600 K": 1e+21, "900 K": 1e+21}, "seebeck_coefficient_at_that_power_factor_microvolt_per_K": {"300 K": 165, "600 K": 248, "900 K": 287}, "gap_of_these_bands_eV": 4.13}, "ground_state": {"method": "r²SCAN", "program": "dft", "energy_above_hull_meV_per_atom": 6, "magnetic_order": "none"}, "notes_on_the_results": {"notes": ["The bands are r²SCAN's, corrected by a fit to HSE06's own levels at 36 k-points. Near the edges the fit misses a point that is left out of it by about 3 meV, on average.", "The bands have a gap of 4.13 eV, against a gap of 3.12 eV in r²SCAN with spin–orbit coupling.", "Within 0.3 eV of their top, the valence bands have maxima at the zone-boundary point k = (1, 0, 0) (one valley), at the zone-boundary point k = (1, 0, 0) (one valley, 0.02 eV lower), at a point near k = (0.5, 0.5, 0.28) (4 valleys, 0.05 eV lower), at the zone-boundary point k = (1, 0, 0) (one valley, 0.07 eV lower) and further off at other points. Here k is in the reciprocal axes of the conventional cell. Valleys with a barrier of under 15 meV between them count as one. Where two bands cross, the interpolation can make the crossing look like a valley.", "The sums count the calculated bands' states within 1.2 eV of the band edges, with BoltzTraP2's limit on the Fermi function's argument (fd._FD_XMAX) set to 60. For the second set, our script finds the mean squared velocity at each energy in bins of 0.005 meV, on up to eight randomly shifted k-meshes.", "BoltzTraP2 interpolated the bands from 260 k-points that symmetry leaves distinct, and misses further points near the edges by about 1 meV. The crystal's lattice planes lie up to 9.0 Å apart, so each k-point near a band edge was put on a line of 12 across the zone, at right angles to those planes. As a check, the sums were repeated with lines of half as many, and with a Fourier series that is smoother from one line to the next, each time with other random shifts. That changes the given tables of Seebeck coefficients and conductivities by 3% or less, with a coefficient's size taken as at least 86 μV/K and at most 500.", "The highest power factor is sought among the dopings of 10¹⁷ to 10²¹ per cm³ that give the coefficient the carriers' own sign, and leave the Fermi level within 0.5 eV of the gap. At 300, 600 and 900 K it is still rising at one of those limits.", "The remaining notes are on the crystal's structure and ground state.", "The crystal lies 6 meV per atom above another structure of this formula, one from the Materials Project in space group Pnma."]}, "run_times": {"this_property": ["r²SCAN+SOC single point with band energies, 4 runs (24 atoms, 36 k-points): from 8 s (bands at 6 k-points) to 87 s (bands at 64 k-points) on 16 vCPUs, summing to 3.1 min.", "Gaussian-process model of a hybrid's correction to the bands, 3 runs: 2 s each on 4 vCPUs (AMD EPYC), summing to 6 s.", "HSE06+SOC single point with band energies, 3 runs (24 atoms, 15 k-points, light settings): from 56 s (bands at 12 k-points) to 62 s (bands at 9 k-points) on 16 vCPUs (AMD EPYC), summing to 2.9 min.", "r²SCAN+SOC single point with band energies, 2 runs (24 atoms, 36 k-points): 2.0 min (bands at 61 k-points) and 2.6 min (bands at 62 k-points) on 16 vCPUs (Intel Xeon).", "BoltzTraP2, band interpolation and Boltzmann transport, 3 runs (24 atoms, 17 bands): from 20 s (177 irreducible k-points) to 32 s (260 irreducible k-points) on 4 vCPUs (AMD EPYC), summing to 76 s.", "BoltzTraP2, band interpolation and search for valleys (24 atoms, 17 bands, 143 irreducible k-points): 4 s on 4 vCPUs (AMD EPYC).", "Together these used 2.9 vCPU-hours."]}}